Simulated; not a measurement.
{"formula": "CaS", "space_group": "Fm-3m", "property": "relaxed structure and ground state", "method": {"name": "RPBE", "program": "dft", "in_general": "The crystal is relaxed with density functional theory in a plane-wave PAW code, using RPBE, a GGA functional, with spin. DFT starts from a learned potential's guess (PET-MAD or PET-OMat) where that lies near the starting structure, and from the starting structure too where the guess goes far. A few collinear magnetic orders are tried wherever a moment survives, and the relaxation keeps the starting symmetry unless such an order lowers it. All this is at 0 K, for perfectly ordered crystals, without zero-point energy, spin–orbit coupling, a Hubbard U or long-range dispersion forces."}, "structure": {"cell": {"a": 5.787}, "sites": [["Ca", "4a", 0, 0, 0], ["S", "4b", 0.5, 0.5, 0.5]], "relaxed_in": "RPBE", "starting_structure": "a measured one from the Crystallography Open Database", "before_relaxation": {"space_group": "Fm-3m", "cell": {"a": 5.69}, "sites": [["Ca", "4a", 0, 0, 0], ["S", "4b", 0.5, 0.5, 0.5]]}}, "values": {"volume_Å3_per_atom": 24.23, "density_g_per_cm3": 2.47, "formation_energy_eV_per_atom": -2.078, "band_gap_eV": 2.59, "least_direct_gap_eV": 3.35, "magnetic_order": "none"}, "measured": ["Measured at an unlisted temperature: a = 5.690 Å (Wyckoff, Crystal Structures, volume 1, 1963; COD 9008606). The relaxed volume is 5.2% larger."], "notes_on_the_results": {"notes": ["Relaxed CaS: space group Fm-3m, 2 atoms in the primitive cell, 24.23 Å³ per atom, 2.47 g/cm³", "Neighbours: Ca has 6 S at 2.89 Å [CaS₆ octahedron]. S has 6 Ca at 2.89 Å.", "Formation energy: −2.078 eV per atom, from fcc Ca (space group Fm-3m) and orthorhombic S₈ (space group Fddd).", "Magnetism: no moments survive from a start with parallel spins.", "Band gap (RPBE): 2.59 eV, indirect, from Γ to X. The least direct gap is 3.35 eV, at X."]}, "run_times": {"this_calculation": ["RPBE single point, 2 runs (2 atoms): 1 s (6×6×6 k-mesh, spin-polarised) and 1 s (9×9×9 k-mesh) on 4 vCPUs.", "RPBE relaxation (2 atoms, 6×6×6 k-mesh, 5 steps): 1 s on 4 vCPUs (Intel Xeon).", "RPBE single point with band energies, 2 runs (2 atoms, 6×6×6 k-mesh): 1 s (bands at 46 k-points) and 1 s (bands at 6 k-points) on 4 vCPUs (AMD EPYC).", "Together these used 20 vCPU-seconds."]}}